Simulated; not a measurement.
{"formula": "Mg3In", "space_group": "Pm-3m", "property": "surface energy and work function", "of": {"face": "(1 1 0)", "terminations": ["2 Mg, with MgIn at 1.58 Å beneath it as cut", "MgIn, with 2 Mg at 1.58 Å beneath it as cut"]}, "method": {"name": "r²SCAN on a slab", "program": "dft", "known_error": "In our r²SCAN tests, work functions were 0.2 eV too low on average and up to 0.7 (37 faces of 16 crystals), and five elements' mean surface energies within 21% of measurement; compounds' are untested."}, "notes": ["The surface stress is rough: in our test on one face of a metal, it went from 0.8 to 1.9 N/m with the mesh and the thickness.", "The cut breaks 21.3 Mg–In (3.16 Å) and 21.3 Mg–Mg (3.16 Å) bonds per nm², for the two new faces together.", "The slab's two sides differ, so its energy and stress are their means, and any pair of numbers is in the order of the terminations.", "The slab is bare and stoichiometric. A learned potential (PET-OMat) chose its cut and starting positions, from which r²SCAN relaxed it, with its middle held. A reconstruction may have been missed, and no other thickness was tried."], "values": {"mean_surface_energy_J_per_m2": 0.75, "work_function_eV": [3.66, 3.86], "mean_tensile_surface_stress_averaged_over_directions_N_per_m": 1.0, "outer_atoms_move_out_from_slab_middle_A": [{"Mg": -0.02}, {"Mg": 0.02, "In": -0.06}]}, "structure": {"cell": {"a": 4.464}, "sites": [["Mg", "3c", 0, 0.5, 0.5], ["In", "1a", 0, 0, 0]], "relaxed_in": "r²SCAN", "starting_structure": "a calculated one from the Materials Project", "slab": {"atoms": 20, "thickness_A": 15.8, "surface_cell": {"a": 4.46, "b": 6.31, "gamma": 90.0}}}, "ground_state": {"method": "r²SCAN", "program": "dft", "energy_above_hull_meV_per_atom": 0, "magnetic_order": "none"}, "notes_on_the_results": {"notes": ["Another cut of this face gives 0.71 J/m²."]}, "run_times": {"this_property": ["The learned potential PET-OMat, first guess at the structure, which DFT may not use (4 atoms): 8 s on 4 vCPUs (AMD EPYC).", "The learned potential PET-OMat, screening and relaxations of candidate slabs, 3 runs (at most 112 atoms): from 24 s (1 face) to 62 s (9 faces) on 16 vCPUs, summing to 2.1 min.", "r²SCAN relaxation in a fixed cell, 5 runs (cell with vacuum, 4 steps): from 10 s (24 atoms, 36 k-points) to 51 s (40 atoms, 30 k-points) on 16 vCPUs (AMD EPYC), summing to 2.4 min.", "r²SCAN single point, 5 runs (cell with vacuum): from 10 s (24 atoms, 81 k-points) to 62 s (40 atoms, 63 k-points) on 16 vCPUs (AMD EPYC), summing to 2.5 min.", "r²SCAN single point, 4 runs: from 13 s (4 atoms, 2,535 k-points) to 42 s (8 atoms, 1,323 k-points) on 4 vCPUs (AMD EPYC), summing to 98 s.", "Together these used 2.0 vCPU-hours.", "These runs were for 5 cuts of its faces together."]}}